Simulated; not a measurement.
{"formula": "CdSe6Br2", "space_group": "C2/m", "property": "band gap", "method": {"name": "HSE06, without phonons or spin–orbit coupling, but for the values that name the coupling", "program": "dft", "known_error": "In our tests on 150 semiconductors to which it gave 1 to 4 eV, HSE06 missed the measured gap by 0.3 eV on average, and was up to about 1 eV too narrow in ionic ones."}, "notes": ["HSE06's band edges were sought on its k-mesh, at points where the ground state's bands lie at or near their edges, and where its own levels pointed to a narrower gap. So a place that symmetry doesn't fix is usually taken from those bands, and is only rough.", "Coordinates of k are in the reciprocal axes of the conventional cell."], "values": {"band_gap_eV": 2.1, "gap_type": "indirect", "valence_top_at": "near k = (0.08, 1, −0.19)", "conduction_bottom_at": "near k = (0.72, 0, −0.2)", "least_direct_gap_eV": 2.24, "least_direct_gap_at": "near k = (0.2, 1, 0.2)", "band_gap_with_spin_orbit_eV": 2.08}, "structure": {"cell": {"a": 9.142, "b": 13.301, "c": 4.133, "beta": 98.39}, "sites": [["Cd", "2a", 0, 0, 0], ["Se", "4i", 0.3074, 0, 0.1785], ["Se", "8j", 0.127, 0.3562, 0.1074], ["Br", "4h", 0, 0.1423, 0.5]], "relaxed_in": "r²SCAN+rVV10", "starting_structure": "a calculated one from the Alexandria database"}, "ground_state": {"method": "r²SCAN+rVV10", "program": "dft", "energy_above_hull_meV_per_atom": 41, "band_gap_eV": 1.45, "magnetic_order": "none"}, "notes_on_the_results": {"notes": ["At their nearest, the two edges' k-points lie 0.26 Å⁻¹ apart.", "The gap with spin–orbit coupling is HSE06's, less the 0.02 eV that the coupling takes from the gap in r²SCAN on this structure."]}, "run_times": {"this_property": ["HSE06 single point with band energies (9 atoms, 64 k-points, bands at 7 k-points): 42 s on 16 vCPUs (Intel Xeon).", "r²SCAN single point, 2 runs (9 atoms): 12 s (45 k-points) and 31 s (160 k-points) on 4 vCPUs (Intel Xeon).", "r²SCAN single point with band energies (9 atoms, 45 k-points, bands at 110 k-points): 12 s on 16 vCPUs (Intel Xeon).", "r²SCAN single point with band energies, 2 runs (9 atoms, 45 k-points): 16 s (bands at 20 k-points) and 24 s (bands at 48 k-points) on 4 vCPUs (Intel Xeon).", "r²SCAN+SOC single point with band energies (9 atoms, 45 k-points, with a search for the band edges over many further k-points): 14 s on 16 vCPUs (Intel Xeon).", "Together these used 24 vCPU-minutes.", "Of these, the runs added for a study of the band edges with spin–orbit coupling (methods run: r²SCAN, r²SCAN+SOC) used 12 vCPU-minutes.", "A calculation may also rest on runs that weren't added for it."]}}